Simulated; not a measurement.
{"formula": "Rb2MnCl6", "space_group": "Fm-3m", "property": "lattice thermal conductivity", "of": {"temperature_K": 300}, "method": {"name": "the phonons' Boltzmann equation with three-phonon, four-phonon and isotope scattering but none by spins, and wave-like tunnelling between branches, on forces from r²SCAN+U+rVV10", "program": "The DFT code, phono3py 4.13 and FourPhonon 1.3, with our own scripts for the force constants", "known_error": "In our test of r²SCAN near 300 K on 7 crystals with such strongly damped phonons, it was typically a factor of 1.4 from the measured value, and mostly too low. None of those was a metal or a magnet, or held hydrogen."}, "notes": ["The conductivity is a mean over directions, for the perfect lattice as it is at 0 K, whether or not that survives to this temperature.", "The force constants were fitted to the forces in 28 randomly displaced supercells, with Born charges found by perturbation theory with PBEsol+U, on the crystal as relaxed in that, with a U of 3.9 eV on Mn.", "The strongest bonds set the cubic forces' share, which says little of a loosely held atom.", "The carriers' medians are weighted by the heat that each mode carries, and that of the free path needn't be the product of the other two. These medians follow whichever modes still carry the heat, so more scattering can raise them.", "Branches are counted from the lowest at each wavevector.", "The phonons' mesh has 1,331 wavevectors, and a listed mode's share of the heat is that of all its equivalent wavevectors together. The modes nearest Γ also stand for the longer waves that the mesh misses, so their shares, and those of the lowest frequencies, depend on the mesh. The four-phonon rates are sampled at random, so the lifetime and share of a mode that is scattered mostly that way can be far off.", "Tunnelling between branches is in the conductivity, and is left out of the shares of the heat and of the medians.", "The heat capacity and the diffusivity too are the vibrations' alone.", "Wavevectors q are in the reciprocal axes of the conventional cell.", "The remaining notes are on the crystal's structure and ground state.", "In our tests on five chlorides and bromides, the gap in r²SCAN with a U was up to 1.5 eV too narrow.", "r²SCAN+U+rVV10 can choose the wrong magnetic order, or give one to a crystal that really has none."], "caution": "Some of these results are doubtful; see the notes after them.", "structure": {"cell": {"a": 9.758}, "sites": [["Rb", "8c", 0.25, 0.25, 0.25], ["Mn", "4a", 0, 0, 0], ["Cl", "24e", 0.235, 0, 0]], "relaxed_in": "r²SCAN+U+rVV10 (U = 1.7 eV on Mn)", "starting_structure": "a measured one from the Crystallography Open Database"}, "values": {"conductivity_W_per_m_K": 1.1, "isotopically_pure_conductivity_W_per_m_K": 1.1, "conductivity_in_100_nm_grains_W_per_m_K": 0.91, "frequency_below_which_heat_is_carried_in_100_nm_grains_cm-1": {"50%": 41, "90%": 80}, "percent_of_heat_by_the_lowest_three_branches_in_100_nm_grains": 80, "lattice_thermal_diffusivity_mm2_per_s": 0.7, "isochoric_heat_capacity_MJ_per_m3_K": 1.51, "heat_carriers": {"median_free_path_nm": 13, "median_speed_km_per_s": 1.7, "median_lifetime_ps": 6.7, "percent_of_heat_capacity_that_carries_half_the_heat": 1.8}, "frequency_below_which_heat_is_carried_cm-1": {"50%": 37, "90%": 75}, "percent_of_heat_by_frequency_cm-1": {"0 to 20": 19, "20 to 40": 34, "40 to 60": 29, "60 to 80": 9, "80 to 100": 3, "100 to 120": 0, "120 to 140": 0, "140 to 160": 0, "160 to 180": 0, "180 to 200": 1, "over 200": 5}, "percent_of_heat_by_branch": {"1": 27, "2": 25, "3": 31, "4": 1, "5": 3, "6": 2, "7 to 27": 11}, "modes_that_carry_the_most_heat": [{"branch": 3, "at": "q = (1/11, 1/11, 1/11)", "equivalent_wavevectors": 8, "frequency_cm-1": 18, "speed_km_per_s": 3.4, "lifetime_ps": 20, "percent_of_heat": 4.8}, {"branch": 3, "at": "q = (3/11, 1/11, 1/11)", "equivalent_wavevectors": 24, "frequency_cm-1": 33, "speed_km_per_s": 3.1, "lifetime_ps": 10, "percent_of_heat": 4.3}, {"branch": 3, "at": "q = (2/11, 0, 0)", "equivalent_wavevectors": 6, "frequency_cm-1": 19, "speed_km_per_s": 3.0, "lifetime_ps": 29, "percent_of_heat": 3.9}, {"branch": 3, "at": "q = (3/11, 3/11, 1/11)", "equivalent_wavevectors": 24, "frequency_cm-1": 43, "speed_km_per_s": 2.9, "lifetime_ps": 6.9, "percent_of_heat": 2.2}, {"branch": 3, "at": "q = (2/11, 2/11, 0)", "equivalent_wavevectors": 12, "frequency_cm-1": 29, "speed_km_per_s": 3.1, "lifetime_ps": 9.3, "percent_of_heat": 2.2}, {"branch": 3, "at": "q = (4/11, 2/11, 0)", "equivalent_wavevectors": 24, "frequency_cm-1": 43, "speed_km_per_s": 2.7, "lifetime_ps": 7.0, "percent_of_heat": 2.1}, {"branch": 1, "at": "q = (1/11, 1/11, 1/11)", "equivalent_wavevectors": 8, "frequency_cm-1": 9, "speed_km_per_s": 1.7, "lifetime_ps": 34, "percent_of_heat": 2.0}, {"branch": 2, "at": "q = (1/11, 1/11, 1/11)", "equivalent_wavevectors": 8, "frequency_cm-1": 9, "speed_km_per_s": 1.7, "lifetime_ps": 34, "percent_of_heat": 2.0}], "heat_capacity_weighted_anharmonic_linewidth_percent_of_frequency": 4.1, "that_linewidth_without_four_phonon_scattering_percent": 2.7, "cubic_forces_at_classical_thermal_displacements_percent_of_harmonic": 21, "four_phonon_percent_of_heat_carrying_phonons_scattering": 22, "tunnelling_percent_of_conductivity": 11}, "ground_state": {"method": "r²SCAN+U+rVV10", "program": "dft", "energy_above_hull_meV_per_atom": 0, "magnetic_order": "antiferromagnetic"}, "notes_on_the_results": {"notes": ["The forces are those of the antiferromagnetic state that was calculated, at 0 K. Its spins then have less symmetry than the crystal, so the fit averages the force constants over their domains, and misses the harmonic forces by 0.9%. Heat that the spins carry is left out, and so is their scattering of phonons. That scattering would lower the lattice's part, above all where the spins are disordered. In our test at 300 K, MnF₂, MnO and MnTe, and NiO and Fe₂O₃ with a U, came out at 0.7 to 1.4 times their measured conductivities, but Cr₂O₃ at 3.4 times.", "The conductivity would be 35% higher without four-phonon scattering, and 2% lower in the relaxation-time approximation.", "Our own correction for the longest sound waves, which phono3py's mesh samples poorly, gives 7% of the conductivity.", "The grains' walls are taken to scatter every phonon. The conductivity in grains includes 0.12 W/(m K) of tunnelling, which was calculated again with the walls' scattering added to the modes' widths.", "Tunnelling isn't calculated again for the mean values without four-phonon scattering and with one isotope of each element, but is held at 0.12 W/(m K).", "By the fitted force constants, the lowest optical mode at Γ is 66 cm⁻¹, with 100% of its kinetic energy on Cl; and the lowest mode of the waves that double the cell, at L, is 38 cm⁻¹, moving the atoms mostly across the wavevector, with 49% of its kinetic energy on Cl, 37% on Rb and 14% on Mn. Under 40 cm⁻¹ the fit can be off by tens of cm⁻¹, and can hide a weak instability. A mode can be low because its atoms are heavy, so these shares needn't show which atom is held most loosely.", "At 300 K its phonons are strongly damped. Heat then also shifts their frequencies, which is left out, and can change the value by a third or more.", "A separate calculation of its harmonic spectrum, by frozen waves, found no imaginary mode at its own wavevectors."]}, "run_times": {"this_property": ["Drawing of randomly displaced supercells: 1 s on 4 vCPUs (AMD EPYC).", "r²SCAN+U+rVV10 single point, 32 runs (spin-polarised): from 24 s (54 atoms, 6 k-points) to 1.9 min (90 atoms, 12 k-points) on 16 vCPUs (AMD EPYC), summing to 24 min.", "PBEsol+U single point, 3 runs (18 atoms, spin-polarised): from 16 s (36 k-points) to 27 s (128 k-points) on 4 vCPUs (AMD EPYC), summing to 66 s.", "PBEsol+U relaxation (18 atoms, 36 k-points, spin-polarised, 4 steps): 10 s on 16 vCPUs (AMD EPYC).", "PBEsol+U single point with band energies (18 atoms, 96 k-points, bands at 39 k-points, spin-polarised): 18 s on 16 vCPUs (AMD EPYC).", "PBEsol+U single point with band energies (18 atoms, 96 k-points, bands at 6 k-points, spin-polarised): 27 s on 4 vCPUs (AMD EPYC).", "PBEsol+U DFPT permittivity and Born charges with their ground state (18 atoms, 96 k-points, 384-point k-mesh for the field's response in a reduced basis, spin-polarised): 4.5 min on 16 vCPUs (AMD EPYC).", "phono3py and FourPhonon, phonon Boltzmann transport with three-phonon scattering and randomly sampled four-phonon processes, after a fit of force constants to given forces (9 atoms, 1,331 three-phonon q-points): 80 s on 16 vCPUs (Intel Xeon).", "Together these used 8.2 vCPU-hours."]}}